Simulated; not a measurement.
{"formula": "MgFePt2", "space_group": "P4/mmm", "property": "orbital make-up of the electronic states", "method": {"name": "r²SCAN, with Löwdin's projections of the states", "program": "our DFT code", "known_error": "In our tests on 61 crystals, our DFT code and VASP agreed within 0.05 eV on a centre and 1 point on a share nine times in ten, but another choice of orbitals often changes a share by 10 to 60% of itself, and typically moves a centre by 0.1 eV, or by 0.3 for an early metal's d and 0.7 for a metal's p."}, "notes": ["Our DFT code projects the states on free atoms' orbitals, made orthogonal by Löwdin's method, and our own script averages over energy, so counts and shares are approximate.", "A shell's centre is the mean energy of the middle 80% of its filled states, over all its element's atoms, and its marks are the means around their 10% and 90% points. Its count includes its share of the bonds, so a formally empty shell has one too.", "Energies are from the Fermi level, and states are counted down to −12 eV. A shell may have gaps between its marks, so its centre is a mean and needn't be a level. Weight in a distant band can pull a mark far out, and the centre too.", "Densities of states are of both spins, and are converged to about 5%, except beside narrow peaks and in dips. Those at the Fermi level are averaged over about 0.1 eV, so beside a steep edge they take in its tail.", "The rest of the states lies in shells that aren't named, such as most elements' outer s, or in no orbital, as between the atoms. Most metals' empty p shells aren't projected on, so their neighbours' counts and shares take in part of that weight.", "These states are calculated without spin–orbit coupling, which would split Pt 5d.", "The remaining notes are on the crystal's structure and ground state.", "r²SCAN puts the magnetic metals Cr, Fe and Co too low in energy beside many of their compounds, so one that has been made can seem unstable, most of all where that element is among its competing phases.", "r²SCAN can give a metal moments that are too large, or that the real one lacks, and can choose the wrong order."], "caution": "The crystal's structure or ground state is in some doubt; see the notes after the results.", "structure": {"cell": {"a": 2.874, "c": 7.176}, "sites": [["Mg", "1a", 0, 0, 0], ["Fe", "1b", 0, 0, 0.5], ["Pt", "2h", 0.5, 0.5, 0.267]], "relaxed_in": "r²SCAN", "starting_structure": "a calculated one from the Alexandria database"}, "values": {"filled_shells": {"Fe 3d": {"electrons_per_atom": 6.4, "centre_eV": -4.08, "lower_mark_eV": -6.0, "upper_mark_eV": -1.2}, "Pt 5d": {"electrons_per_atom": 9.2, "centre_eV": -3.81, "lower_mark_eV": -5.9, "upper_mark_eV": -1.9}}, "states_at_the_fermi_level_per_eV_per_atom": 0.24, "mean_states_per_eV_per_atom_in_ranges_from_the_fermi_level": {"−1.5 to 0 eV": 0.43, "−0.3 to 0 eV": 0.19, "0 to 0.3 eV": 0.44, "0 to 1.5 eV": 0.8}, "shares_at_the_fermi_level_percent": {"Fe 3d": 53, "Pt 5d": 25, "the rest": 22}, "states_at_the_fermi_level_per_eV_per_atom_of_its_element": {"Fe 3d": 0.5, "Pt 5d": 0.12}}, "ground_state": {"method": "r²SCAN", "program": "our DFT code", "energy_above_hull_meV_per_atom": 31, "magnetic_order": "antiferromagnetic", "kind_of_order_is_decided_in_this_method": false}, "notes_on_the_results": {"notes": ["Within 1.5 eV of the Fermi level the density of states, per eV and atom and averaged over about 0.1 eV, is highest (1.23) at +0.90 eV. It stays above half of that from +0.23 to +1.38 eV. Within 1.5 eV of the Fermi level it is lowest (0.17) at −0.10 eV.", "The remaining notes are on the crystal's structure and ground state.", "The magnetic order is undecided, since the lowest states are too close to rank with confidence.", "Against the structure on which the magnetic orders were first compared, the lowest one's relaxation shifts atoms by up to 0.04 Å."]}, "run_times": {"this_property": ["Our DFT code, r²SCAN single point with density of states (8 atoms, 9×9×9 k-mesh, 17×17×17 k-mesh for the density of states, spin-polarised): 19 s on 16 vCPUs (AMD EPYC)."]}}